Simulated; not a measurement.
{"formula": "La2TiPd3Sn4", "space_group": "P-4m2", "property": "plasma frequency and Fermi velocity", "method": {"name": "r²SCAN", "program": "The DFT code and BoltzTraP2 26.3.1", "known_error": "In our tests on 28 metals, its plasma frequencies missed the measured ones by 13% in the median and were mostly too high, most of all in the magnets Fe and FeSn, at 1.7 and 2.6 times the measured."}, "notes": ["BoltzTraP2 interpolated the bands from 2156 irreducible k-points. The sums over the Fermi surface are at 300 K, without spin–orbit coupling. The plasma frequency is Drude's, unscreened. All electrons are taken to have one mean free path λ, which isn't calculated. Correlations that make electrons heavier are left out.", "These are the figures of the magnetic order that is given, and can change much with that order."], "caution": "The crystal's structure or ground state is in some doubt; see the notes after the results.", "values": {"plasma_frequency_eV": 2.86, "rms_fermi_velocity_1e5_m_per_s": 4.28, "resistivity_times_mean_free_path_1e-16_ohm_m2": 28.3, "lowest_plasma_frequency_eV": 1.38, "highest_plasma_frequency_eV": 3.36, "resistivity_times_mean_free_path_along_best_axis_1e-16_ohm_m2": 21.4, "resistivity_times_mean_free_path_along_worst_axis_1e-16_ohm_m2": 79.4}, "structure": {"cell": {"a": 4.472, "c": 11.55}, "sites": [["La", "2g", 0, 0.5, 0.2542], ["Ti", "1a", 0, 0, 0], ["Pd", "1b", 0.5, 0.5, 0], ["Pd", "2g", 0, 0.5, 0.6311], ["Sn", "1c", 0.5, 0.5, 0.5], ["Sn", "1d", 0, 0, 0.5], ["Sn", "2g", 0, 0.5, 0.8617]], "relaxed_in": "r²SCAN", "starting_structure": "a calculated one from the Alexandria database"}, "ground_state": {"method": "r²SCAN", "program": "dft", "energy_above_hull_meV_per_atom": 47, "magnetic_order": "antiferromagnetic"}, "notes_on_the_results": {"notes": ["The plasma frequency is 3.36 eV in the ab plane and 1.38 along c, with a root mean square of 2.86. On their own k-mesh, these sums have 0.39 states per eV and atom at the Fermi level.", "The resistivity times λ is 21.4 × 10⁻¹⁶ Ω m² in the ab plane and 79.4 along c, with a harmonic mean of 28.3.", "The remaining notes are on the crystal's structure and ground state.", "Only some starts reach its moments, and DFT often gives such a metal moments that the real one lacks, so this one's may not be real."]}, "run_times": {"this_property": ["r²SCAN single point with band energies, 17 runs (20 atoms, 192 k-points, spin-polarised): from 55 s (bands at 30 k-points) to 6.1 min (bands at 320 k-points) on 16 vCPUs (AMD EPYC), summing to 74 min.", "BoltzTraP2, band interpolation and Boltzmann transport, 6 runs (20 atoms): from 6 s (16 bands, 30 irreducible k-points) to 63 s (16 bands, 2,156 irreducible k-points) on 4 vCPUs (AMD EPYC), summing to 1.7 min.", "Together these used 20 vCPU-hours."]}}